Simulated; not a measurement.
{"formula": "LaSi", "space_group": "Cmcm", "property": "phonon-limited electrical resistivity", "method": {"name": "An attempt at harmonic phonons and their coupling to the electrons by linear response in r²SCAN, without spin–orbit coupling, and then at the Boltzmann equation, whose result our own script scales to the converged plasma energy", "program": "dft", "known_error": "In our tests it gave 0.35 to 1.6 times the measured resistivities of 37 compounds, and typically 0.85 times."}, "notes": ["The DFT code relaxed the crystal again in r²SCAN, where its volume is the same. Linear response gave its harmonic phonons and their coupling to the electrons, on a mesh that stands for a supercell 12 Å wide. The electrons' smearing of 0.4 eV, with which the phonons were calculated, can hide a weak charge-density wave. For the sums over the Fermi surface, the phonons and their coupling were interpolated onto a much denser mesh."], "caution": "Some of these results are doubtful; see the notes after them.", "structure": {"cell": {"a": 4.609, "b": 13.468, "c": 6.65}, "sites": [["La", "4c", 0, 0.0517, 0.25], ["La", "4c", 0, 0.7754, 0.25], ["Si", "8f", 0, 0.4089, 0.0639]], "relaxed_in": "r²SCAN", "starting_structure": "a calculated one from the Materials Project"}, "values": {"resistivity_300K_microohm_cm": null}, "ground_state": {"method": "r²SCAN", "program": "dft", "energy_above_hull_meV_per_atom": 0, "magnetic_order": "ferromagnetic", "kind_of_order_is_decided_in_this_method": false}, "notes_on_the_results": {"notes": ["No value is given. The ground state has moments, which a run in PBEsol didn't keep, and this calculation is of the crystal without them.", "The run's numbers follow all the same. They may be far off.", "By the Boltzmann equation, phonons give a perfect crystal 62.2 μΩ cm at 300 K, as the inverse of its mean conductivity. It is 82.0 along a, 47.1 along b and 67.5 along c.", "Carriers, in r²SCAN: a plasma energy of 3.02 eV, 0.74 states per eV per atom at the Fermi level, and a root mean square speed of 0.35 × 10⁶ m/s. The plasma energy is a root mean square over directions. It is 2.62 along a, 3.43 along b and 2.96 along c. The density of states is averaged over much less than 0.1 eV, and a mean over that range differs from it.", "Scattering: λ = 0.48, and λ_tr = 0.50 with each collision counted by how much it turns the current. Half of λ_tr comes from phonons under 13.8 meV. The lifetime, by Drude's formula, is 8.60 fs.", "In μΩ cm, the resistivity is 1207 λ_tr over the square of the plasma energy in eV, times 0.95 for how fully 300 K excites the phonons, and times 0.99 for the rest: the current favours the states that scatter least, and the bands change within kT of the Fermi level. With only the temperature and the phonons' excitation changed, as in Ziman's formula, it rises by 0.368% per K at 300 K, and falls to 9.57 μΩ cm at 77 K, where that formula errs high. Half of the resistivity at 77 K comes from phonons under 11.8 meV.", "The mean free path, weighted by the current, is 3.38 nm. A square wire 8 nm wide along b, the best of three directions at right angles, would have 58.9 μΩ cm, if its walls scatter every electron diffusely. Wires in other directions may differ: in our two tests on cubic metals, they gave up to 7% more in NiAl, and about twice as much in ReO₃.", "By Drude's formula, the resistivity is scaled from the plasma energy on the Fermi surface's mesh to the converged one. The mean free path isn't scaled, and its change with the mesh isn't given. With an eighth of the points on the mesh for the Fermi surface, the resistivity comes out 1% lower, and the wire's differs by 1%. The full mesh's density of states is within 3% of the converged one. The phonons' own mesh wasn't refined. At q = (0, 0, 0.5), q = (0, 1, 0), q = (0.5, 0.5, 0) and q = (0.5, 0.5, 0.5) in the reciprocal axes of the cell that is given, where a distortion would double the primitive cell, the phonons are merely interpolated, so an instability there could be missed.", "The remaining notes are on the crystal's structure and ground state.", "The magnetic order is undecided, since a rougher run with opposed spins, which are slight within the atomic spheres, ended near or below parallel spins and wasn't followed up. DFT often gives a metal weak moments that the real one lacks, so this one's may not be real."]}, "run_times": {"this_property": ["r²SCAN single point, 2 runs (8 atoms): 7 s (48 k-points) and 20 s (432 k-points) on 4 vCPUs (AMD EPYC).", "r²SCAN relaxation (8 atoms, 192 k-points, 4 steps): 8 s on 16 vCPUs (AMD EPYC).", "r²SCAN DFPT electron–phonon coupling with its ground state, Boltzmann resistivity and Eliashberg equations (8 atoms, 162 k-points, 6-point q-mesh, 3,072-point fine k- and q-mesh): 39 min on 60 vCPUs (Intel Xeon).", "Together these used 39 vCPU-hours."]}}